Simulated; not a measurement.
{"formula": "Er2V2O7", "space_group": "Fd-3m", "property": "surface energy and band edges", "of": {"face": "(1 1 0)", "terminations": ["ErO2 (out of ErVO3), with 2 O at 1.45 Å beneath it as cut", "VO (out of ErVO3), with 2 O at 1.45 Å beneath it as cut"]}, "method": {"name": "r²SCAN+U (U = 1 eV on V) on a slab", "program": "our DFT code"}, "notes": ["The cut shares one plane's atoms unevenly between the two sides, and a face that ends in a whole plane can have very different values.", "The cut breaks 11.5 Er–O (2.15 to 2.43 Å) and 8.6 V–O (1.93 Å) bonds per nm², for the two new faces together.", "The slab's two sides differ, so its energy and stress are their means, and any pair of numbers is in the order of the terminations.", "With a U, the d or f electrons at a face may have several states, and no other was sought.", "The slab is bare and stoichiometric. A learned potential (PET-OMat) chose its cut.", "The remaining notes are on the crystal's structure and ground state.", "Er is calculated as trivalent, with its 4f electrons held in the core, so their moment and levels are left out. Its PAW file is pslibrary's, regenerated with an added f projector that was set by agreement with VASP.", "r²SCAN+U can choose the wrong magnetic order, or give one to a crystal that really has none.", "A U can give moments to a compound with one d electron that really has none, as it does the metal SrVO₃, and VO₂, whose ions really pair."], "caution": "Some of these results are doubtful; see the notes after them.", "values": {"mean_surface_energy_J_per_m2": null, "ionisation_energy_eV": null, "electron_affinity_eV": null}, "structure": {"origin_choice": 2, "cell": {"a": 9.935}, "sites": [["Er", "16c", 0, 0, 0], ["V", "16d", 0.5, 0.5, 0.5], ["O", "8a", 0.125, 0.125, 0.125], ["O", "48f", 0.4184, 0.125, 0.125]], "relaxed_in": "r²SCAN+U (U = 1 eV on V)", "starting_structure": "a calculated one from the Materials Project", "slab": {"atoms": 110, "thickness_A": 17.6, "surface_cell": {"a": 7.03, "b": 9.94, "gamma": 90.0}}}, "ground_state": {"method": "r²SCAN+U", "program": "our DFT code", "energy_above_hull_meV_per_atom": 37, "magnetic_order_without_4f_moments": "ferromagnetic"}, "notes_on_the_results": {"notes": ["Those differ slightly, which adds to the error of any difference between the runs, and can by itself fail a check.", "As cut, the slab seems to have an electric field inside, from a polar cut or from charge that passes between its sides, and it wasn't relaxed. Another termination of this face needn't have one. Such a field tilts a slab's levels, and makes its energy depend on its thickness. So its figures are unreliable, and none is given as a value.", "The remaining notes are on the crystal's structure and ground state.", "Learned potentials relaxed some other structures of this formula and put them higher, and DFT didn't calculate them, so one may still be lower."], "on_the_method": {"known_error": "None applies, since it gives no value."}}, "run_times": {"this_property": ["The learned potential PET-OMat, first guess at the structure, which DFT may not use (22 atoms): 8 s on 4 vCPUs (Intel Xeon).", "The learned potential PET-OMat, screening and relaxations of candidate slabs, 5 runs: from 10 s (at most 96 atoms) to 7.3 min (at most 200 atoms, 4 faces) on 16 vCPUs, summing to 16 min.", "Our DFT code, r²SCAN+U single point, 4 runs (spin-polarised, cell with vacuum): from 8.5 min (132 atoms, 12 k-points) to 2.3 h (176 atoms, 32 k-points) on 32 vCPUs, summing to 3.2 h.", "Our DFT code, r²SCAN+U single point, 8 runs (spin-polarised): from 17 s (44 atoms, 72 k-points) to 36 min (176 atoms, 8 k-points, cell with vacuum) on 16 vCPUs, summing to 1.8 h.", "Our DFT code, r²SCAN+U single point, 2 runs (22 atoms, 120 k-points, spin-polarised): 97 s to 2.2 min each on 4 vCPUs (Intel Xeon).", "Our DFT code, r²SCAN+U single point, unfinished (132 atoms, 40 k-points, spin-polarised, cell with vacuum): 80 min on 32 vCPUs (Intel Xeon).", "Our DFT code, r²SCAN+U single point, with its SCF unconverged (110 atoms, 12 k-points, spin-polarised, cell with vacuum): 50 min on 32 vCPUs (Intel Xeon).", "Our DFT code, r²SCAN+U single point, out of memory (110 atoms, 12 k-points, spin-polarised, cell with vacuum): 17 s on 16 vCPUs (Intel Xeon).", "Our DFT code, r²SCAN+U single point, out of memory (176 atoms, 32 k-points, spin-polarised, cell with vacuum): 14 s on 32 vCPUs (Intel Xeon).", "Our DFT code, r²SCAN+U single point (110 atoms, 12 k-points, spin-polarised, cell with vacuum): 27 min on 32 vCPUs (Intel Xeon).", "Our DFT code, r²SCAN+U relaxation in a fixed cell, 4 runs (spin-polarised): from 2.9 min (22 atoms, 120 k-points, 6 steps) to 30 min (110 atoms, 24 k-points, cell with vacuum, 7 steps) on 16 vCPUs, summing to 78 min.", "Our DFT code, r²SCAN+U single point with band energies (110 atoms, 48 k-points, bands at 17 k-points, spin-polarised, cell with vacuum): 29 min on 16 vCPUs (Intel Xeon).", "Our DFT code, r²SCAN+U single point with band energies, 2 runs (22 atoms, bands at 1 k-point, spin-polarised): 25 s (3×3×3 k-mesh) and 32 s (4×4×4 k-mesh) on 4 vCPUs (Intel Xeon).", "Our DFT code, HSE06 single point with band energies (22 atoms, 3×3×3 k-mesh, bands at 2 k-points, spin-polarised): 2.0 min on 16 vCPUs (Intel Xeon).", "Together these used 249 vCPU-hours.", "These runs were for 5 cuts of its faces together."]}}